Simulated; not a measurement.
{"formula": "InSn2Bi", "space_group": "R3m", "property": "plasma frequency and Fermi velocity", "method": {"name": "r²SCAN+rVV10", "program": "The DFT code and BoltzTraP2 26.3.1", "known_error": "In our tests on 28 metals, its plasma frequencies missed the measured ones by 13% in the median and were mostly too high, most of all in the magnets Fe and FeSn, at 1.7 and 2.6 times the measured."}, "notes": ["BoltzTraP2 interpolated the bands from 1248 irreducible k-points. The sums over the Fermi surface are at 300 K, without spin–orbit coupling. The plasma frequency is Drude's, unscreened. All electrons are taken to have one mean free path λ, which isn't calculated. Correlations that make electrons heavier are left out."], "values": {"plasma_frequency_eV": 7.1, "rms_fermi_velocity_1e5_m_per_s": 11.3, "resistivity_times_mean_free_path_1e-16_ohm_m2": 11.9, "lowest_plasma_frequency_eV": 5.75, "highest_plasma_frequency_eV": 9.23, "resistivity_times_mean_free_path_along_best_axis_1e-16_ohm_m2": 7.48, "resistivity_times_mean_free_path_along_worst_axis_1e-16_ohm_m2": 16.8}, "structure": {"cell": {"a": 4.471, "c": 21.042}, "sites": [["In", "3a", 0, 0, 0], ["Sn", "3a", 0, 0, 0.2505], ["Sn", "3a", 0, 0, 0.4082], ["Bi", "3a", 0, 0, 0.8299]], "relaxed_in": "r²SCAN+rVV10", "starting_structure": "a calculated one from the Alexandria database"}, "ground_state": {"method": "r²SCAN+rVV10", "program": "dft", "energy_above_hull_meV_per_atom": 127, "magnetic_order": "none"}, "notes_on_the_results": {"notes": ["The plasma frequency is 5.75 eV in the ab plane and 9.23 along c, with a root mean square of 7.10. On their own k-mesh, these sums have 0.46 states per eV and atom at the Fermi level.", "The resistivity times λ is 16.8 × 10⁻¹⁶ Ω m² in the ab plane and 7.48 along c, with a harmonic mean of 11.9."]}, "run_times": {"this_property": ["r²SCAN+rVV10 single point with band energies, 2 runs (4 atoms, 392 k-points): 23 s (bands at 88 k-points) and 30 s (bands at 213 k-points) on 4 vCPUs (Intel Xeon).", "r²SCAN+rVV10 single point with band energies, 5 runs (4 atoms, 392 k-points): from 9 s (bands at 320 k-points) to 34 s (bands at 1,248 k-points) on 16 vCPUs (Intel Xeon), summing to 1.8 min.", "BoltzTraP2, band interpolation and Boltzmann transport, 4 runs (4 atoms, 5 bands): from 8 s (88 irreducible k-points) to 14 s (1,248 irreducible k-points) on 4 vCPUs (AMD EPYC), summing to 39 s.", "Together these used 34 vCPU-minutes."]}}